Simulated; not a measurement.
{"formula": "BaHfSi3O9", "space_group": "P-6c2", "property": "point defect", "of": {"defect": "F on O's site", "site": ["O", "12l", 0.0869, 0.4081, 0.1165]}, "method": {"name": "HSE06 supercell at one k-point, with the atoms held where r²SCAN left them after a search in PBEsol, and corrected for its size", "program": "VASP 6.6.1, with our DFT code for the band gap and the permittivities, and pydefect 0.10.1 for the correction", "known_error": "Twenty donors' levels were 0.13 eV from measured ones on average, but the eight deeper than 0.1 eV were 0.3 off and the worst 1.2."}, "notes": ["Charges from +1 to −1 were calculated, in a supercell of 84 atoms whose images lie 10.0 Å apart. There, at one mean-value k-point, away from Γ, VASP relaxed twelve defect structures with PBEsol, and then, with r²SCAN, the best at each charge that the defect held. A relaxation stops, often at its first step in the second functional, once it is predicted to gain under 4 meV more in the first or 8 meV in the second, and that gain is counted. One that runs out of steps may have up to 50 meV left. The size correction (after Kumagai and Oba) uses a static permittivity of 8.5 to 8.9 by axis. Of two sites it is on the one that is lowest at a charge of +1, by 0.92 eV in PBEsol. Its other charges were started only there, and on another site its levels may differ.", "VASP then ran HSE06 on four of the defect's structures and on the perfect cell, with the atoms held. Those are the states that were stable in r²SCAN or might become so, and the hybrid hasn't tested any other charge. The valence-band top is the perfect cell's highest level, moved by r²SCAN's step from its k-point to the true top, and the gap of 6.5 eV is HSE06's by our DFT code. These values leave out spin–orbit coupling, which hardly changes the ground state's gap.", "Only the nearest neighbours are listed, so longer bonds may be left out.", "The remaining notes are on the crystal's structure and ground state.", "The gap in r²SCAN is typically 20 to 30% too narrow, by our tests."], "caution": "Some of these results are doubtful; see the notes after them.", "structure": {"cell": {"a": 6.772, "c": 10.021}, "sites": [["Ba", "2a", 0, 0, 0], ["Hf", "2c", "1/3", "2/3", 0], ["Si", "6k", 0.4443, 0.0529, 0.25], ["O", "6k", 0.4202, 0.2827, 0.25], ["O", "12l", 0.0869, 0.4081, 0.1165]], "relaxed_in": "r²SCAN", "starting_structure": "a calculated one from the Materials Project"}, "values": {"host_band_gap_eV": 6.48, "stable_charges": [1, -1], "transition_levels": [{"charges": "+1/-1", "above_valence_band_eV": 5.24, "below_conduction_band_eV": 1.23}]}, "ground_state": {"method": "r²SCAN", "program": "our DFT code", "energy_above_hull_meV_per_atom": 0, "magnetic_order": "none"}, "notes_on_the_results": {"notes": ["As the Fermi level rises through the gap, the defect's charge goes from +1 to −1. (+1/−1) lies 5.24 eV above the valence-band top and 1.23 eV below the conduction-band bottom. It takes more than one electron at once (negative U), and there the charge 0 lies 0.84 eV higher.", "Counting from the valence-band top, the study from r²SCAN's energies, in the same gap, has (+1/−1) at 5.18 eV.", "At a charge of +1, it has 1 Si at 1.66 Å and 1 Hf at 2.32 Å, where O had 1 Si at 1.61 Å and 1 Hf at 2.07 Å. At a charge of −1, it has 1 Hf at 2.08 Å, 2 O at 2.49 to 2.52 Å and 1 Ba at 2.51 Å, where O had 1 Si at 1.61 Å and 1 Hf at 2.07 Å (of which 1 Si is now 2.66 Å away), and lies 1.4 Å off the site.", "HSE06 often makes so wide a gap too narrow, by a few tenths of an eV or, in the widest, by over 2 eV, so levels may lie further from one edge or both than is given, and one just inside the true gap may be missed."]}, "run_times": {"this_property": ["Our DFT code, r²SCAN single point (28 atoms, 48 k-points): 12 s on 4 vCPUs (AMD EPYC 9R45).", "Our DFT code, HSE06 single point with band energies (28 atoms, 18 k-points, bands at 1 k-point): 69 s on 16 vCPUs (AMD EPYC).", "Our DFT code, r²SCAN single point with band energies (28 atoms, 75 k-points, bands at 4 k-points): 25 s on 4 vCPUs (AMD EPYC).", "Our DFT code, r²SCAN DFPT Γ-point phonons, permittivity and Born charges with their ground state (28 atoms, 48 k-points, further k-points of its own for the field's response): 93 s on 16 vCPUs (AMD EPYC).", "pydefect, finite-size charge corrections, 16 runs: 2 to 5 s each on 4 vCPUs, summing to 38 s.", "Its runs, timed or not, include those on the perfect crystal, and the semilocal search for the defect's structures."]}}